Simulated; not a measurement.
{"formula": "Rb2K2V2O7", "space_group": "C2/m", "property": "electric field gradients and quadrupole couplings", "method": {"name": "r²SCAN", "program": "dft", "known_error": "In our tests on 74 crystals, 83 quadrupole couplings of various elements lay typically 10% from the measured ones, and within 25% four times in five, though small ones can be far off."}, "notes": ["The gradients are for atoms at rest. Vzz is the tensor's principal value of largest size. A coupling is the size of eQVzz/h, for the isotope's tabulated quadrupole moment Q (Stone, IAEA, INDC(NDS)-0833, 2021). A site's number counts its element's sites in the structure's order.", "The remaining notes are on the crystal's structure and ground state.", "In a chromate or an alkali metal's vanadate, the gap in r²SCAN can be too wide, as four were by 15 to 23% in our tests."], "caution": "Some of these results are doubtful; see the notes after them.", "values": {"sites": {"Rb1": {"Vzz_1e21_V_per_m2": -4.78, "asymmetry": 0.46, "isotope": "87Rb", "quadrupole_coupling_size_MHz": 15.4, "highest_NQR_line_MHz": 7.98}, "Rb2": {"Vzz_1e21_V_per_m2": 7.74, "asymmetry": 0.51, "isotope": "87Rb", "quadrupole_coupling_size_MHz": 25.0, "highest_NQR_line_MHz": 13.0}, "K": {"Vzz_1e21_V_per_m2": -0.89, "asymmetry": 0.91, "isotope": "39K", "quadrupole_coupling_size_MHz": 1.3, "highest_NQR_line_MHz": 0.736}, "V": {"Vzz_1e21_V_per_m2": 3.69, "asymmetry": 0.26, "Vzz_axis": "at 66° to its shortest bond (to O)", "isotope": "51V", "quadrupole_coupling_size_MHz": 4.64, "highest_NQR_line_MHz": 0.987}, "O1": {"Vzz_1e21_V_per_m2": 4.39, "asymmetry": 0.06, "isotope": "17O", "quadrupole_coupling_size_MHz": 2.72, "highest_NQR_line_MHz": 0.814}, "O2": {"Vzz_1e21_V_per_m2": 1.94, "asymmetry": 0.95, "isotope": "17O", "quadrupole_coupling_size_MHz": 1.2, "highest_NQR_line_MHz": 0.32}, "O3": {"Vzz_1e21_V_per_m2": 1.87, "asymmetry": 0.95, "isotope": "17O", "quadrupole_coupling_size_MHz": 1.16, "highest_NQR_line_MHz": 0.309}}}, "structure": {"cell": {"a": 10.665, "b": 6.38, "c": 7.284, "beta": 103.08}, "sites": [["Rb", "2a", 0, 0, 0], ["Rb", "2c", 0, 0, 0.5], ["K", "4i", 0.318, 0, 0.3028], ["V", "4i", 0.3629, 0, 0.8004], ["O", "2b", 0, 0.5, 0], ["O", "4i", 0.2224, 0, 0.868], ["O", "8j", 0.125, 0.2843, 0.3275]], "relaxed_in": "r²SCAN", "starting_structure": "a calculated one from the Open Quantum Materials Database"}, "ground_state": {"method": "r²SCAN", "program": "dft", "energy_above_hull_meV_per_atom": 28, "magnetic_order": "none"}, "notes_on_the_results": {"notes": ["By Löwdin's projections, V's d orbitals hold 3.34 electrons, and dxy + dx²−y² − (dxz + dyz)/2 − dz² is +0.16, with z along the axis of Vzz. These counts move charge from anions to cations, so they compare only between sites with like neighbours, and to about 0.03 electron. A positive imbalance makes Vzz more positive, but uneven p orbitals, which aren't counted, often outweigh it.", "Where the asymmetry is near 1, Vzz's sign and axis say little.", "The remaining notes are on the crystal's structure and ground state.", "The crystal lies 28 meV per atom above another structure of this formula, one from OQMD in space group C2/m too but with its atoms arranged differently."]}, "run_times": {"this_property": ["r²SCAN single point with electric field gradients (13 atoms, 180 k-points): 31 s on 4 vCPUs (Intel Xeon).", "r²SCAN single point (13 atoms, 180 k-points): 38 s on 4 vCPUs (Intel Xeon).", "Together these used 4.6 vCPU-minutes."]}}